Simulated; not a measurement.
{"material": "amorphous SiO₂/largely crystalline HfO₂ with an oxide layer of 50% Na and 50% Zr", "family": "dipole layers between amorphous silica and largely crystalline hafnia", "design": {"dopant": "Zr", "codopant": "Na", "share": 50}, "added_cations_1e14_per_cm2": {"Na": 3.63, "Zr": 3.63}, "method": "Learned potentials made this structure. NEP89 quenched the two films, and PET-MAD relaxed them, and then, with every mass set to 25 u, melted the middle of the stack at 5000 K, held it at 3200 K for 4.5 ps, cooled it to 1400 K in 9 ps and then to 100 K, and relaxed it. r²SCAN at 500 eV (PAW, Γ point, dipole correction) then relaxed it for up to 12 steps, towards 0.12 eV/Å. Atoms tagged 0 stayed where the potentials put them, and those tagged 2 moved as one body. The undoped stacks' and crystalline oxides' values were calculated beforehand in the DFT code, with the same PAW files. A threshold shift is the vacuum step of a blank, which is the same stack with a layer of HfO₂, less this stack's.", "check_against_measurements": "This method missed its check: for six elements, differences between mean shifts were 0.32 V off, where 0.25 was allowed and predicting no change gives 0.44. That supports a large change's direction, and not its size. The other quantities are unchecked. No measured shift was compared for Na. No measured shift was compared for Zr.", "limits": "There is no silicon channel, gate metal or fixed charge, and the layer was put at the interface by hand. The potentials have no explicit long-range electrostatics. PET-MAD's energies favour large dipoles more than r²SCAN's do, so it probably exaggerates differences between layers. The slab's free faces can set its gap. The melt's height is fixed by an assumed volume for each oxide, which the added thickness mostly repeats.", "note": "This is one small glass. Its step scatters from glass to glass by 0.6 to 1.2 V, depending on the layer, so only the mean of many is a prediction. A state's shares are as the DFT code divides it among the atoms, and another division would give other shares.", "zero_of_the_shifts": "The blank only adds HfO₂ to HfO₂, which should shift nothing, yet its vacuum step lies 0.26 ± 0.05 V from that of the stack with no layer, for an unknown cause. So the zero of these shifts is unsure by about that much, and those from the blank were mostly more negative than the measured ones.", "threshold_shift_of_all_cells_V": {"mean": -0.966, "standard_error": 0.083, "cells": 127, "mean_from_the_stack_with_no_layer": -0.701}, "r2SCAN": {"vacuum_step_hafnia_less_silica_eV": -2.126, "slab_gap_eV": 3.323, "highest_filled_state_shares": {"O": 0.94, "Si": 0.03, "Hf": 0.01, "Zr": 0.0, "Na": 0.02}, "lowest_empty_state_shares": {"O": 0.39, "Si": 0.0, "Hf": 0.6, "Zr": 0.0, "Na": 0.0}, "threshold_shift_V": 0.123, "largest_force_left_eV_per_angstrom": 0.086, "dopants": {"Na": {"effective_coordination_number": 4.55, "oxygen_bond_angstrom": 2.352, "share_of_its_oxygens_on_Si": 0.5, "share_of_its_oxygens_on_Hf": 0.75}, "Zr": {"effective_coordination_number": 4.9, "oxygen_bond_angstrom": 2.052, "share_of_its_oxygens_on_Si": 0.5, "share_of_its_oxygens_on_Hf": 0.5}}, "Si_O_Si_bridges": 39, "oxygens_on_one_Si": 17, "O_O_bonds": 0}, "structure_from_the_learned_potentials": {"cell_angstrom": [10.5, 10.5, 29.0], "elements": "O O Si O Si Si Si O O O O Si O O O O O O O Si O Si O Si O Si Si O O Si O Si O O O O O Si O O Si O Si Si O O Si O O O O Si Si O O O Si O Si O O O O O O O O Si O Si Si O Hf O O Hf O Hf O O Hf O Hf O O O O O Hf Hf O O Hf O O O O Hf O O Hf O O O O O O O Hf Hf O O O O Hf O Hf O Hf Hf O O Hf Hf Hf O O Hf O O Hf O Hf O O O O Hf O Hf O O O O Zr Zr O O O O Zr Na O O O O Zr Na O Na Na O", "tags": "011100011011011010010101011011011011110001000101111110110001100010011101221111111222212112211211212112111122122121222221122211212222211122112121111111111111111111", "positions_angstrom": [[1.367, 3.552, 9.095], [9.38, 8.442, 13.766], [6.829, 4.946, 9.628], [5.651, 5.03, 13.07], [2.68, 0.043, 7.3], [1.785, 3.06, 7.599], [7.221, 2.867, 5.984], [5.263, 2.318, 11.808], [7.494, 2.919, 13.082], [1.906, 1.447, 7.532], [5.348, 10.421, 10.924], [3.532, 7.608, 12.153], [5.672, 4.278, 8.687], [6.936, 8.863, 14.382], [2.751, 8.357, 13.344], [3.459, 10.0, 8.646], [3.124, 4.285, 13.67], [0.466, 3.497, 6.673], [2.461, 7.602, 8.625], [8.287, 1.95, 14.11], [6.526, 1.433, 5.582], [7.911, 8.375, 13.135], [8.234, 2.994, 7.336], [6.892, 10.166, 10.634], [9.153, 5.465, 6.606], [6.14, 6.327, 12.235], [2.753, 1.282, 15.489], [6.089, 9.77, 6.816], [7.743, 1.206, 11.074], [6.784, 2.65, 11.651], [8.081, 5.749, 8.924], [0.758, 9.433, 10.973], [0.703, 8.027, 11.717], [5.876, 3.805, 6.196], [1.892, 0.169, 16.281], [7.518, 9.18, 11.764], [6.153, 6.014, 10.651], [1.282, 3.028, 10.621], [10.291, 7.312, 7.919], [7.688, 7.738, 7.394], [4.943, 3.433, 7.507], [5.572, 9.881, 16.338], [8.811, 6.591, 7.727], [9.366, 3.856, 6.453], [3.839, 0.305, 6.152], [3.614, 8.372, 10.749], [5.399, 0.698, 6.549], [2.66, 2.289, 10.965], [10.35, 2.222, 10.789], [5.11, 7.532, 12.554], [9.847, 10.184, 11.288], [2.034, 5.08, 12.731], [9.438, 1.165, 11.566], [5.242, 8.067, 8.606], [7.337, 3.727, 10.586], [1.167, 4.216, 11.698], [3.756, 8.474, 9.178], [8.5, 3.417, 5.064], [6.584, 8.789, 7.984], [4.958, 4.027, 15.474], [7.57, 6.818, 12.804], [1.533, 9.385, 7.003], [3.312, 3.668, 7.297], [7.314, 9.8, 9.033], [3.275, 0.962, 13.975], [0.505, 9.265, 9.396], [5.182, 1.82, 7.739], [6.987, 10.001, 15.552], [9.433, 1.305, 13.175], [4.515, 5.015, 14.232], [1.046, 8.33, 8.182], [2.005, 10.348, 11.438], [8.539, 9.654, 22.402], [5.041, 0.589, 23.929], [8.564, 4.158, 20.278], [3.189, 2.242, 20.01], [1.469, 9.343, 20.271], [3.389, 5.32, 19.611], [7.162, 7.01, 18.045], [0.894, 7.834, 15.736], [10.2, 2.727, 19.77], [10.287, 5.522, 22.12], [1.535, 4.402, 22.406], [3.289, 0.266, 22.117], [3.288, 5.513, 22.111], [10.19, 1.312, 18.026], [10.289, 0.271, 22.109], [6.945, 4.154, 18.231], [1.344, 0.031, 18.201], [6.789, 6.989, 23.502], [1.537, 0.588, 23.93], [2.959, 6.119, 11.89], [0.803, 7.766, 13.716], [1.535, 3.03, 23.88], [2.007, 6.892, 19.649], [10.324, 6.65, 18.273], [5.034, 3.031, 23.884], [8.524, 5.448, 18.495], [3.287, 2.987, 21.924], [8.544, 6.794, 20.144], [6.798, 2.866, 19.717], [8.536, 5.841, 23.936], [2.68, 8.635, 17.812], [1.753, 4.134, 20.332], [8.926, 5.376, 16.392], [3.255, 0.306, 18.995], [10.288, 8.244, 21.923], [6.788, 8.243, 21.919], [6.697, 7.775, 19.78], [10.289, 6.992, 23.508], [5.038, 5.84, 23.925], [4.752, 6.957, 19.906], [10.289, 2.995, 21.922], [8.502, 1.633, 19.957], [3.289, 6.986, 23.499], [3.288, 8.239, 21.915], [10.29, 1.738, 23.504], [6.79, 0.27, 22.112], [6.789, 1.736, 23.507], [5.043, 0.47, 17.982], [8.41, 9.332, 20.06], [8.54, 0.588, 23.93], [1.538, 9.653, 22.401], [3.289, 1.736, 23.508], [10.233, 7.957, 19.825], [4.962, 4.202, 20.35], [8.538, 8.283, 23.875], [3.328, 8.53, 19.676], [5.038, 8.281, 23.873], [8.54, 3.03, 23.877], [5.038, 4.398, 22.405], [6.789, 5.518, 22.114], [8.539, 4.405, 22.407], [5.132, 1.666, 19.784], [6.885, 1.317, 18.021], [10.27, 9.26, 18.278], [1.541, 8.282, 23.874], [5.04, 9.652, 22.401], [5.378, 9.38, 19.462], [8.614, 0.162, 18.439], [1.54, 5.84, 23.931], [10.064, 3.92, 18.179], [6.783, 2.991, 21.926], [8.94, 2.742, 15.318], [3.674, 0.916, 11.916], [1.628, 6.908, 17.287], [8.154, 9.793, 16.643], [1.831, 2.662, 15.647], [7.198, 0.929, 14.767], [0.932, 5.816, 13.655], [3.198, 3.951, 16.514], [4.264, 8.593, 14.944], [3.283, 3.428, 18.442], [3.468, 5.794, 17.659], [1.461, 5.08, 16.319], [4.174, 6.376, 14.964], [10.25, 3.998, 16.207], [6.75, 2.973, 16.293], [4.017, 1.67, 16.543], [9.106, 7.766, 16.226], [5.611, 6.134, 16.742], [1.326, 1.512, 19.859]]}, "structure_after_r2SCAN": {"cell_angstrom": [10.5, 10.5, 29.0], "elements": "O O Si O Si Si Si O O O O Si O O O O O O O Si O Si O Si O Si Si O O Si O Si O O O O O Si O O Si O Si Si O O Si O O O O Si Si O O O Si O Si O O O O O O O O Si O Si Si O Hf O O Hf O Hf O O Hf O Hf O O O O O Hf Hf O O Hf O O O O Hf O O Hf O O O O O O O Hf Hf O O O O Hf O Hf O Hf Hf O O Hf Hf Hf O O Hf O O Hf O Hf O O O O Hf O Hf O O O O Zr Zr O O O O Zr Na O O O O Zr Na O Na Na O", "tags": "011100011011011010010101011011011011110001000101111110110001100010011101221111111222212112211211212112111122122121222221122211212222211122112121111111111111111111", "positions_angstrom": [[1.367, 3.552, 9.095], [9.489, 8.403, 13.72], [6.84, 4.936, 9.611], [5.759, 5.015, 12.981], [2.68, 0.043, 7.3], [1.785, 3.06, 7.599], [7.221, 2.867, 5.984], [5.337, 2.289, 11.809], [7.606, 2.933, 13.031], [1.906, 1.447, 7.532], [5.4, 10.389, 10.91], [3.591, 7.586, 12.146], [5.672, 4.278, 8.687], [7.064, 8.871, 14.341], [2.814, 8.327, 13.34], [3.459, 10.0, 8.646], [3.263, 4.251, 13.642], [0.466, 3.497, 6.673], [2.461, 7.602, 8.625], [8.419, 1.985, 14.06], [6.526, 1.433, 5.582], [8.014, 8.356, 13.094], [8.234, 2.994, 7.336], [6.944, 10.154, 10.63], [9.153, 5.465, 6.606], [6.215, 6.342, 12.183], [2.898, 1.294, 15.411], [6.089, 9.77, 6.816], [7.808, 1.183, 11.065], [6.849, 2.64, 11.632], [8.081, 5.749, 8.924], [0.804, 9.396, 10.974], [0.789, 7.961, 11.671], [5.876, 3.805, 6.196], [2.055, 0.18, 16.213], [7.579, 9.161, 11.739], [6.177, 6.032, 10.605], [1.359, 2.961, 10.594], [10.291, 7.312, 7.919], [7.688, 7.738, 7.394], [4.943, 3.433, 7.507], [5.737, 9.904, 16.284], [8.811, 6.591, 7.727], [9.366, 3.856, 6.453], [3.839, 0.305, 6.152], [3.64, 8.362, 10.748], [5.399, 0.698, 6.549], [2.757, 2.22, 10.826], [10.433, 2.149, 10.746], [5.174, 7.529, 12.524], [9.89, 10.122, 11.329], [2.132, 5.008, 12.73], [9.51, 1.12, 11.541], [5.242, 8.067, 8.606], [7.367, 3.715, 10.551], [1.278, 4.099, 11.73], [3.756, 8.474, 9.178], [8.5, 3.417, 5.064], [6.584, 8.789, 7.984], [5.154, 4.027, 15.392], [7.654, 6.809, 12.747], [1.533, 9.385, 7.003], [3.312, 3.668, 7.297], [7.314, 9.8, 9.033], [3.401, 0.936, 13.904], [0.505, 9.265, 9.396], [5.182, 1.82, 7.739], [7.14, 10.026, 15.486], [9.554, 1.312, 13.142], [4.658, 4.998, 14.165], [1.046, 8.33, 8.182], [2.035, 10.321, 11.446], [8.786, 9.699, 22.278], [5.288, 0.635, 23.805], [8.818, 4.21, 20.151], [3.393, 2.258, 19.914], [1.698, 9.371, 20.136], [3.651, 5.35, 19.496], [7.406, 7.084, 17.923], [1.076, 7.818, 15.666], [10.41, 2.786, 19.618], [10.533, 5.567, 21.996], [1.782, 4.448, 22.282], [3.536, 0.311, 21.994], [3.534, 5.559, 21.987], [10.4, 1.338, 17.935], [10.536, 0.316, 21.986], [7.162, 4.224, 18.121], [1.531, 0.067, 18.134], [7.036, 7.035, 23.378], [1.784, 0.633, 23.806], [2.998, 6.098, 11.893], [0.887, 7.685, 13.672], [1.781, 3.075, 23.756], [2.28, 6.923, 19.516], [10.581, 6.665, 18.203], [5.281, 3.077, 23.76], [8.758, 5.499, 18.37], [3.534, 3.033, 21.8], [8.76, 6.833, 20.035], [7.005, 2.919, 19.597], [8.783, 5.887, 23.812], [2.978, 8.64, 17.672], [1.993, 4.18, 20.211], [9.129, 5.496, 16.254], [3.464, 0.336, 18.901], [10.534, 8.29, 21.799], [7.035, 8.288, 21.795], [6.921, 7.814, 19.662], [10.536, 7.037, 23.384], [5.285, 5.886, 23.801], [5.003, 6.997, 19.801], [10.536, 3.04, 21.798], [8.721, 1.688, 19.847], [3.536, 7.032, 23.375], [3.535, 8.284, 21.791], [10.536, 1.783, 23.38], [7.037, 0.316, 21.988], [7.036, 1.781, 23.384], [5.244, 0.525, 17.896], [8.643, 9.381, 19.962], [8.786, 0.634, 23.806], [1.785, 9.698, 22.277], [3.535, 1.782, 23.384], [10.444, 7.993, 19.71], [5.237, 4.255, 20.234], [8.784, 8.329, 23.752], [3.574, 8.567, 19.544], [5.284, 8.327, 23.749], [8.787, 3.075, 23.754], [5.284, 4.444, 22.281], [7.036, 5.563, 21.99], [8.785, 4.45, 22.284], [5.347, 1.708, 19.699], [7.082, 1.391, 17.929], [10.466, 9.288, 18.167], [1.787, 8.327, 23.75], [5.286, 9.698, 22.278], [5.616, 9.43, 19.342], [8.816, 0.217, 18.343], [1.787, 5.886, 23.808], [10.234, 3.934, 17.987], [7.03, 3.037, 21.803], [9.089, 2.81, 15.238], [3.749, 0.874, 11.852], [1.889, 6.926, 17.199], [8.326, 9.848, 16.56], [1.994, 2.68, 15.559], [7.331, 0.96, 14.713], [1.005, 5.707, 13.675], [3.402, 3.942, 16.437], [4.32, 8.606, 14.966], [3.533, 3.437, 18.358], [3.739, 5.798, 17.558], [1.693, 5.092, 16.292], [4.303, 6.356, 14.894], [10.433, 4.122, 16.003], [6.94, 3.017, 16.215], [4.173, 1.692, 16.445], [9.308, 7.85, 16.202], [5.868, 6.134, 16.623], [1.526, 1.55, 19.762]]}, "run_times": ["melt and quench of 2 cells with the learned potential PET-MAD, 64 runs (162 atoms): 2,088 to 6,656 s each on 4 vCPUs (AMD EPYC, Intel Xeon).", "r²SCAN relaxation, 127 runs (162 atoms): 109 to 982 s each on 16 vCPUs (AMD EPYC, Intel Xeon).", "HSE06 single point, 4 runs (162 atoms): 477 to 1,001 s each on 16 vCPUs (AMD EPYC, Intel Xeon)."]}